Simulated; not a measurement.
{"formula": "Ba2Au6GaSi", "space_group": "Fm-3m", "property": "Mössbauer parameters", "of": {"nucleus": "197Au"}, "method": {"name": "r²SCAN", "program": "dft", "known_error": "Those of linear gold(I) were 11 to 38% too small, and those of square-planar gold(III) up to 1.9 mm/s off, most of all where the measured one is near zero."}, "notes": ["Spin–orbit coupling is left out, which can move the gradients at and beside Au. In our tests it moved some heavy elements' by next to nothing, and Bi's in Bi₂Se₃ by over half.", "The line was fitted to shifts from −1.47 to +2.45 mm/s, so one outside that range may be further off."], "values": {"sites": {"Au": {"isomer_shift_mm_per_s": null, "quadrupole_splitting_mm_per_s": -3.36, "Vzz_1e21_V_per_m2": -31.7, "asymmetry": 0, "Vzz_axis": "along ⟨100⟩ (along its bonds to Ga and Si)"}}}, "structure": {"cell": {"a": 9.962}, "sites": [["Ba", "8c", 0.25, 0.25, 0.25], ["Au", "24e", 0.2545, 0, 0], ["Ga", "4a", 0, 0, 0], ["Si", "4b", 0.5, 0.5, 0.5]], "relaxed_in": "r²SCAN", "starting_structure": "a calculated one from the Alexandria database"}, "ground_state": {"method": "r²SCAN", "program": "dft", "energy_above_hull_meV_per_atom": 92, "magnetic_order": "none"}, "notes_on_the_results": {"notes": ["The parameters are for atoms at rest. Velocities are for the γ ray of 77.3 keV. The splitting has the sign of eQVzz, for the ground level's tabulated quadrupole moment Q of +547 mb (Stone, IAEA, INDC(NDS)-0833, 2021).", "At Au the isomer shift comes out as +5.62 mm/s.", "By Löwdin's projections in the DFT code, Au's d orbitals hold 9.70 electrons, and dxy + dx²−y² − (dxz + dyz)/2 − dz² is +0.11, with z along the axis of Vzz. These counts move charge from anions to cations, so they compare only between sites with like neighbours, and to about 0.03 electron. A positive imbalance makes Vzz more positive, but uneven p orbitals, which aren't counted, often outweigh it.", "The isomer shift is against a source in Pt, from the density at the nucleus by a straight line that is fitted to the measured shifts of 12 sites. It misses those by nearly a fifth of their range, so the shift isn't given as a value."]}, "run_times": {"this_property": ["r²SCAN single point with electric field gradients (10 atoms, 12×12×12 k-mesh): 70 s on 4 vCPUs (Intel Xeon).", "r²SCAN single point with electric field gradients on a coarser k-mesh as a check (10 atoms, 9×9×9 k-mesh): 31 s on 4 vCPUs (Intel Xeon).", "r²SCAN single point (10 atoms, 7×7×7 k-mesh): 11 s on 4 vCPUs (AMD EPYC).", "Together these used 7.5 vCPU-minutes."]}}